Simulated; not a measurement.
{"series": "Responses to fields and strains: ZrO2 with 3 X on cation sites, in a cell of 32 formula units, stress-free", "what_changes": "the element X", "about": "These values are gathered from the members' own records, and the series may have further members that aren't given here. A pair of members is compared in the methods that have both. The methods disagree on it if two put it in opposite orders, each by more than any stated margin, and it's otherwise too close to tell if one is within that margin. Signs are counted likewise. A percentage is null where the mean size is within the margin. Agreement between methods doesn't show that they're right.", "quantities": [{"quantity": "the polar phase's mean static permittivity", "methods_and_checks": ["DFT, for one domain at 0 K, from structures that the learned potential PET-MAD proposed. Each functional has its own relaxations. Against measurements, the static permittivity of stress-free cells in r²SCAN+rVV10 had errors of −31 to +145% (8 values) in HfO2 and its alloys and −11 to +27% (6 values) in ZrO2 and its alloys."], "members": [{"member": "Si", "note": "No value in r²SCAN+rVV10. It relaxed to a structure nearer to the tetragonal phase."}, {"member": "Ge", "note": "In r²SCAN+rVV10, r²SCAN and HSE06 the polar cell lies 26 to 31% of the way from the pure phase to the tetragonal phase, so its piezoelectric constants can be far from an undistorted one's.", "r²SCAN+rVV10": 31.7, "r²SCAN": 33.6, "PBEsol": 30.7, "LDA": 29.2, "HSE06": 31.8}, {"member": "Ce", "r²SCAN+rVV10": 27.3, "r²SCAN": 28.1, "PBEsol": 28.8, "LDA": 27.0, "HSE06": 27.0}, {"member": "Ti", "r²SCAN+rVV10": 29.2, "r²SCAN": 29.4, "PBEsol": 31.1, "LDA": 28.3, "HSE06": 28.2}], "agreement": {"margin": 0.3, "all methods": {"on_each_member's_sign": {"agree": 3, "disagree": 0}, "on_each_pair's_order": {"agree": 2, "disagree": 1}}, "r²SCAN against r²SCAN+rVV10": {"on_each_member's_sign": {"agree": 3, "disagree": 0}, "on_each_pair's_order": {"agree": 3, "disagree": 0}, "mean_difference": 0.967, "mean_absolute_difference_as_percent_of_the_mean_size": 3.3, "mean_absolute_difference_in_changes_between_members_as_percent_of_their_mean_size": 38.6}, "PBEsol against r²SCAN+rVV10": {"on_each_member's_sign": {"agree": 3, "disagree": 0}, "on_each_pair's_order": {"agree": 2, "disagree": 1}, "mean_difference": 0.8, "mean_absolute_difference_as_percent_of_the_mean_size": 5.0, "mean_absolute_difference_in_changes_between_members_as_percent_of_their_mean_size": 65.9}, "LDA against r²SCAN+rVV10": {"on_each_member's_sign": {"agree": 3, "disagree": 0}, "on_each_pair's_order": {"agree": 3, "disagree": 0}, "mean_difference": -1.23, "mean_absolute_difference_as_percent_of_the_mean_size": 4.2}, "HSE06 against r²SCAN+rVV10": {"on_each_member's_sign": {"agree": 3, "disagree": 0}, "on_each_pair's_order": {"agree": 3, "disagree": 0}, "mean_difference": -0.4, "mean_absolute_difference_as_percent_of_the_mean_size": 1.6, "mean_absolute_difference_in_changes_between_members_as_percent_of_their_mean_size": 25.0}}}, {"quantity": "the polar phase's e33, in C/m²", "methods_and_checks": ["DFT, for one domain at 0 K, from structures that the learned potential PET-MAD proposed. Each functional has its own relaxations. Signs are for an axis along the polarisation, as counted from the fluorite structure. This quantity wasn't checked against measurements in HfO2 or ZrO2."], "members": [{"member": "Si", "note": "No value in r²SCAN+rVV10. It relaxed to a structure nearer to the tetragonal phase."}, {"member": "Ge", "note": "In r²SCAN+rVV10, r²SCAN and HSE06 the polar cell lies 26 to 31% of the way from the pure phase to the tetragonal phase, so its piezoelectric constants can be far from an undistorted one's.", "r²SCAN+rVV10": -2.27, "r²SCAN": -2.18, "PBEsol": -1.84, "LDA": -2.14, "HSE06": -2.17}, {"member": "Ce", "r²SCAN+rVV10": -1.84, "r²SCAN": -1.6, "PBEsol": -1.69, "LDA": -1.92, "HSE06": -1.5}, {"member": "Ti", "r²SCAN+rVV10": -2.58, "r²SCAN": -1.96, "PBEsol": -2.61, "LDA": -2.51, "HSE06": -1.72}], "agreement": {"margin": 0.015, "all methods": {"on_each_member's_sign": {"agree": 3, "disagree": 0}, "on_each_pair's_order": {"agree": 2, "disagree": 1}}, "r²SCAN against r²SCAN+rVV10": {"on_each_member's_sign": {"agree": 3, "disagree": 0}, "on_each_pair's_order": {"agree": 2, "disagree": 1}, "mean_difference": 0.317, "mean_absolute_difference_as_percent_of_the_mean_size": 14.2, "mean_absolute_difference_in_changes_between_members_as_percent_of_their_mean_size": 71.6}, "PBEsol against r²SCAN+rVV10": {"on_each_member's_sign": {"agree": 3, "disagree": 0}, "on_each_pair's_order": {"agree": 3, "disagree": 0}, "mean_difference": 0.183, "mean_absolute_difference_as_percent_of_the_mean_size": 9.1, "mean_absolute_difference_in_changes_between_members_as_percent_of_their_mean_size": 62.2}, "LDA against r²SCAN+rVV10": {"on_each_member's_sign": {"agree": 3, "disagree": 0}, "on_each_pair's_order": {"agree": 3, "disagree": 0}, "mean_difference": 0.04, "mean_absolute_difference_as_percent_of_the_mean_size": 4.2, "mean_absolute_difference_in_changes_between_members_as_percent_of_their_mean_size": 28.4}, "HSE06 against r²SCAN+rVV10": {"on_each_member's_sign": {"agree": 3, "disagree": 0}, "on_each_pair's_order": {"agree": 2, "disagree": 1}, "mean_difference": 0.433, "mean_absolute_difference_as_percent_of_the_mean_size": 19.4, "mean_absolute_difference_in_changes_between_members_as_percent_of_their_mean_size": 102.7}}}, {"quantity": "the polar phase's d33 with its plane clamped, in pm/V", "methods_and_checks": ["DFT, for one domain at 0 K, from structures that the learned potential PET-MAD proposed. Each functional has its own relaxations. Signs are for an axis along the polarisation, as counted from the fluorite structure. This quantity wasn't checked against measurements in HfO2 or ZrO2."], "members": [{"member": "Si", "note": "No value in r²SCAN+rVV10. It relaxed to a structure nearer to the tetragonal phase."}, {"member": "Ge", "note": "In r²SCAN+rVV10, r²SCAN and HSE06 the polar cell lies 26 to 31% of the way from the pure phase to the tetragonal phase, so its piezoelectric constants can be far from an undistorted one's. The polar phase's softest strain has a modulus of 35 GPa in r²SCAN+rVV10, 22 GPa in r²SCAN, 40 GPa in PBEsol, 54 GPa in LDA and 16 GPa in HSE06, so the constants d that involve it are uncertain.", "r²SCAN+rVV10": -6.6, "r²SCAN": -7.66, "PBEsol": -4.92, "LDA": -5.51, "HSE06": -8.21}, {"member": "Ce", "r²SCAN+rVV10": -5.07, "r²SCAN": -4.34, "PBEsol": -4.75, "LDA": -5.2, "HSE06": -3.87}, {"member": "Ti", "r²SCAN+rVV10": -7.63, "r²SCAN": -5.47, "PBEsol": -8.13, "LDA": -7.35, "HSE06": -4.51}], "agreement": {"margin": 0.05, "all methods": {"on_each_member's_sign": {"agree": 3, "disagree": 0}, "on_each_pair's_order": {"agree": 2, "disagree": 1}}, "r²SCAN against r²SCAN+rVV10": {"on_each_member's_sign": {"agree": 3, "disagree": 0}, "on_each_pair's_order": {"agree": 2, "disagree": 1}, "mean_difference": 0.61, "mean_absolute_difference_as_percent_of_the_mean_size": 20.5, "mean_absolute_difference_in_changes_between_members_as_percent_of_their_mean_size": 125.8}, "PBEsol against r²SCAN+rVV10": {"on_each_member's_sign": {"agree": 3, "disagree": 0}, "on_each_pair's_order": {"agree": 3, "disagree": 0}, "mean_difference": 0.5, "mean_absolute_difference_as_percent_of_the_mean_size": 13.0, "mean_absolute_difference_in_changes_between_members_as_percent_of_their_mean_size": 85.2}, "LDA against r²SCAN+rVV10": {"on_each_member's_sign": {"agree": 3, "disagree": 0}, "on_each_pair's_order": {"agree": 3, "disagree": 0}, "mean_difference": 0.413, "mean_absolute_difference_as_percent_of_the_mean_size": 7.8, "mean_absolute_difference_in_changes_between_members_as_percent_of_their_mean_size": 47.7}, "HSE06 against r²SCAN+rVV10": {"on_each_member's_sign": {"agree": 3, "disagree": 0}, "on_each_pair's_order": {"agree": 2, "disagree": 1}, "mean_difference": 0.903, "mean_absolute_difference_as_percent_of_the_mean_size": 30.7, "mean_absolute_difference_in_changes_between_members_as_percent_of_their_mean_size": 184.8}}}, {"quantity": "the tetragonal phase's mean static permittivity", "methods_and_checks": ["DFT, for one domain at 0 K, from structures that the learned potential PET-MAD proposed. Each functional has its own relaxations. Against measurements, the static permittivity of stress-free cells in r²SCAN+rVV10 had errors of −31 to +145% (8 values) in HfO2 and its alloys and −11 to +27% (6 values) in ZrO2 and its alloys."], "members": [{"member": "Si", "note": "In r²SCAN+rVV10, r²SCAN, PBEsol and HSE06 the tetragonal cell has distorted with the cell's own period, and only 59 to 76% of the Hf and Zr that could have eight bonds keep them. That can halve its permittivity. The other methods are in a less distorted form. In r²SCAN+rVV10 the tetragonal cell would deform if it were wholly free, so its permittivity is only that of a held cell. The other methods weren't tested for that.", "PBEsol": 44.3, "LDA": 31.9, "HSE06": 34.7}, {"member": "Ge", "note": "Its own record lists a doubt. In r²SCAN+rVV10 the tetragonal cell would deform if it were wholly free, so its permittivity is only that of a held cell. The other methods weren't tested for that.", "PBEsol": 34.8, "LDA": 30.7, "HSE06": 42.2}, {"member": "Ce", "r²SCAN+rVV10": 45.2, "r²SCAN": 52.6, "PBEsol": 46.9, "LDA": 37.5, "HSE06": 49.4}, {"member": "Ti", "note": "Its own record lists a doubt. In r²SCAN+rVV10 the tetragonal cell would deform if it were wholly free, so its permittivity is only that of a held cell. The other methods weren't tested for that.", "PBEsol": 55.5, "LDA": 41.4, "HSE06": 51.3}]}, {"quantity": "the monoclinic phase's mean static permittivity", "methods_and_checks": ["DFT, for one domain at 0 K, from structures that the learned potential PET-MAD proposed. Each functional has its own relaxations. Against measurements, the static permittivity of stress-free cells in r²SCAN+rVV10 had errors of −31 to +145% (8 values) in HfO2 and its alloys and −11 to +27% (6 values) in ZrO2 and its alloys."], "members": [{"member": "Si", "note": "No value in r²SCAN+rVV10. It distorted past our own limits for counting it as that phase."}, {"member": "Ge", "note": "In r²SCAN+rVV10 the monoclinic cell lies 25% of the way from the pure phase to the polar phase, so its permittivity can be far from an undistorted one's.", "r²SCAN+rVV10": 19.9, "r²SCAN": 20.0, "PBEsol": 20.4, "LDA": 19.2, "HSE06": 19.1}, {"member": "Ce", "r²SCAN+rVV10": 21.1, "r²SCAN": 21.4, "PBEsol": 21.9, "LDA": 20.7, "HSE06": 20.4}, {"member": "Ti", "r²SCAN+rVV10": 21.4, "r²SCAN": 21.8, "PBEsol": 22.1, "LDA": 21.0, "HSE06": 21.2}], "agreement": {"margin": 0.2, "all methods": {"on_each_member's_sign": {"agree": 3, "disagree": 0}, "on_each_pair's_order": {"agree": 2, "disagree": 0, "too_close_to_tell": 1}}, "r²SCAN against r²SCAN+rVV10": {"on_each_member's_sign": {"agree": 3, "disagree": 0}, "on_each_pair's_order": {"agree": 3, "disagree": 0}, "mean_difference": 0.267, "mean_absolute_difference_as_percent_of_the_mean_size": 1.3, "mean_absolute_difference_in_changes_between_members_as_percent_of_their_mean_size": 20.0}, "PBEsol against r²SCAN+rVV10": {"on_each_member's_sign": {"agree": 3, "disagree": 0}, "on_each_pair's_order": {"agree": 2, "disagree": 0, "too_close_to_tell": 1}, "mean_difference": 0.667, "mean_absolute_difference_as_percent_of_the_mean_size": 3.2, "mean_absolute_difference_in_changes_between_members_as_percent_of_their_mean_size": 20.0}, "LDA against r²SCAN+rVV10": {"on_each_member's_sign": {"agree": 3, "disagree": 0}, "on_each_pair's_order": {"agree": 3, "disagree": 0}, "mean_difference": -0.5, "mean_absolute_difference_as_percent_of_the_mean_size": 2.4, "mean_absolute_difference_in_changes_between_members_as_percent_of_their_mean_size": 20.0}, "HSE06 against r²SCAN+rVV10": {"on_each_member's_sign": {"agree": 3, "disagree": 0}, "on_each_pair's_order": {"agree": 3, "disagree": 0}, "mean_difference": -0.567, "mean_absolute_difference_as_percent_of_the_mean_size": 2.7, "mean_absolute_difference_in_changes_between_members_as_percent_of_their_mean_size": 40.0}}}]}